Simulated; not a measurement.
{"formula": "Sr4Zn3Al", "space_group": "Pmm2", "property": "surface energy and work function", "of": {"face": "(0 0 1)", "terminations": ["Sr, with Zn at 1.09 Å, Zn at 2.16 Å, Sr at 3.23 Å and Sr at 5.60 Å beneath it as cut", "Sr, with Zn at 1.10 Å and Al at 2.17 Å beneath it as cut"]}, "method": {"name": "r²SCAN on a slab", "program": "dft", "known_error": "In our r²SCAN tests on four faces of Fe and Ni, work functions were 0.25 to 1.0 eV too low, and Fe's mean surface energy matched measurement; other magnets' are untested."}, "notes": ["The slab was started in the crystal's magnetic order, and no other was tried at the face.", "The surface stress is rough: in our test on one face of a metal, it went from 0.8 to 1.9 N/m with the mesh and the thickness.", "The slab's two sides differ, so its energy and stress are their means, and any pair of numbers is in the order of the terminations.", "The slab is bare and stoichiometric. A learned potential (PET-OMat) chose its cut and starting positions, from which r²SCAN relaxed it, with its middle held. A reconstruction may have been missed, and no other thickness was tried."], "caution": "Some of these results are doubtful; see the notes after them.", "structure": {"cell": {"a": 4.597, "b": 4.982, "c": 11.131}, "sites": [["Sr", "1a", 0, 0, 0], ["Sr", "1b", 0, 0.5, 0.4968], ["Sr", "1c", 0.5, 0, 0.2919], ["Sr", "1d", 0.5, 0.5, 0.7867], ["Zn", "1a", 0, 0, 0.6906], ["Zn", "1b", 0, 0.5, 0.1927], ["Zn", "1c", 0.5, 0, 0.5946], ["Al", "1d", 0.5, 0.5, 0.0966]], "relaxed_in": "r²SCAN", "starting_structure": "a calculated one from the Alexandria database", "slab": {"atoms": 8, "thickness_A": 11.1, "surface_cell": {"a": 4.6, "b": 4.98, "gamma": 90.0}}}, "values": {"mean_surface_energy_J_per_m2": 0.39, "work_function_eV": [2.18, 2.23], "mean_tensile_surface_stress_averaged_over_directions_N_per_m": 0.7, "outer_atoms_move_out_from_slab_middle_A": [{"Sr": -0.03}, {"Sr": -0.01}]}, "ground_state": {"method": "r²SCAN", "program": "dft", "energy_above_hull_meV_per_atom": 19, "magnetic_order": "ferromagnetic", "kind_of_order_is_decided_in_this_method": false}, "notes_on_the_results": {"notes": ["The atoms of so soft a crystal can stay where the learned potential left them, with forces under the limit, so the outer atoms' moves are unsure.", "The cut breaks 17.5 Sr–Sr (4.09 Å) and 8.7 Sr–Zn (3.37 to 3.38 Å) bonds per nm², for the two new faces together.", "Another cut of this face gives 0.4 J/m², as the mean of its two sides.", "The remaining notes are on the crystal's structure and ground state.", "DFT often gives a metal weak moments that the real one lacks, so this one's may not be real."]}, "run_times": {"this_property": ["The learned potential PET-OMat, first guess at the structure, which DFT may not use (8 atoms): 14 s on 4 vCPUs (AMD EPYC).", "The learned potential PET-OMat, screening and relaxations of candidate slabs, 3 runs (at most 96 atoms): from 25 s (1 face) to 93 s (12 faces) on 16 vCPUs, summing to 2.4 min.", "r²SCAN relaxation in a fixed cell, 2 runs (8 atoms, 64 k-points, spin-polarised, cell with vacuum): 1.9 min (5 steps) and 3.2 min (4 steps) on 4 vCPUs (Intel Xeon).", "r²SCAN single point, 3 runs (8 atoms, spin-polarised): from 56 s (132 k-points, cell with vacuum) to 6.0 min (792 k-points) on 4 vCPUs, summing to 8.8 min.", "r²SCAN relaxation in a fixed cell, 2 runs (24 atoms, 32 k-points, spin-polarised, cell with vacuum, 4 steps): 3.7 to 5.9 min each on 16 vCPUs (AMD EPYC).", "r²SCAN single point, 4 runs (spin-polarised): from 32 s (8 atoms, 825 k-points) to 14 min (24 atoms, 60 k-points, cell with vacuum) on 16 vCPUs, summing to 23 min.", "Together these used 10 vCPU-hours.", "These runs were for 4 cuts of its faces together."]}}